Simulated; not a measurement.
{"formula": "La2AuSn", "space_group": "P2_1/m", "property": "orbital make-up of the electronic states", "method": {"name": "r²SCAN, with Löwdin's projections of the states", "program": "our DFT code", "known_error": "In our tests on 61 crystals, our DFT code and VASP agreed within 0.05 eV on a centre and 1 point on a share nine times in ten, but another choice of orbitals often changes a share by 10 to 60% of itself, and typically moves a centre by 0.1 eV, or by 0.3 for an early metal's d and 0.7 for a metal's p."}, "notes": ["Our DFT code projects the states on free atoms' orbitals, made orthogonal by Löwdin's method, and our own script averages over energy, so counts and shares are approximate.", "A shell's centre is the mean energy of the middle 80% of its filled states, over all its element's atoms, and its marks are the means around their 10% and 90% points. Its count includes its share of the bonds, so a formally empty shell has one too.", "Energies are from the Fermi level, and states are counted down to −12 eV, or −17 for La 5d, Sn 5s and Sn 5p. A shell may have gaps between its marks, so its centre is a mean and needn't be a level. Weight in a distant band can pull a mark far out, and the centre too.", "Densities of states are of both spins, and are converged to about 5%, except beside narrow peaks and in dips. Those at the Fermi level are averaged over about 0.1 eV, so beside a steep edge they take in its tail.", "The rest of the states lies in shells that aren't named, such as most elements' outer s, or in no orbital, as between the atoms. Most metals' empty p shells aren't projected on, so their neighbours' counts and shares take in part of that weight.", "The d shell of La is wide enough to take in part of the neighbours' states, so its weight in the filled states and at the Fermi level can be too high.", "The f shell of La is empty in the free atom, so its count is mixed in from other states, and its weight in the filled states and at the Fermi level depends much on the projection.", "These states are calculated without spin–orbit coupling, which would split Au 5d and Sn 5p."], "caution": "The crystal's structure or ground state is in some doubt; see the notes after the results.", "structure": {"cell": {"a": 6.432, "b": 4.61, "c": 8.777, "beta": 110.72}, "sites": [["La", "2e", 0.2167, 0.25, 0.4398], ["La", "2e", 0.2212, 0.25, 0.9162], ["Au", "2e", 0.6645, 0.25, 0.2953], ["Sn", "2e", 0.6657, 0.25, 0.7921]], "relaxed_in": "r²SCAN", "starting_structure": "a calculated one from the Alexandria database"}, "values": {"filled_shells": {"La 5d": {"electrons_per_atom": 2.1, "centre_eV": -2.0, "lower_mark_eV": -5.7, "upper_mark_eV": -0.2}, "La 4f": {"electrons_per_atom": 0.1, "centre_eV": -1.63, "lower_mark_eV": -5.0, "upper_mark_eV": -0.2}, "Au 5d": {"electrons_per_atom": 9.5, "centre_eV": -4.91, "lower_mark_eV": -5.1, "upper_mark_eV": -4.5}, "Sn 5s": {"electrons_per_atom": 1.4, "centre_eV": -7.17, "lower_mark_eV": -7.9, "upper_mark_eV": -3.9}, "Sn 5p": {"electrons_per_atom": 3.1, "centre_eV": -1.7, "lower_mark_eV": -4.5, "upper_mark_eV": -0.7}}, "states_at_the_fermi_level_per_eV_per_atom": 0.85, "mean_states_per_eV_per_atom_in_ranges_from_the_fermi_level": {"−1.5 to 0 eV": 0.74, "−0.3 to 0 eV": 0.7, "0 to 0.3 eV": 1.11, "0 to 1.5 eV": 0.98}, "shares_at_the_fermi_level_percent": {"La 5d": 70, "Sn 5p": 9, "La 4f": 6, "Au 5d": 2, "the rest": 13}, "states_at_the_fermi_level_per_eV_per_atom_of_its_element": {"La 5d": 1.18, "La 4f": 0.097, "Au 5d": 0.074, "Sn 5s": 0.016, "Sn 5p": 0.32}}, "ground_state": {"method": "r²SCAN", "program": "our DFT code", "energy_above_hull_meV_per_atom": 45, "magnetic_order": "ferromagnetic", "kind_of_order_is_decided_in_this_method": false}, "notes_on_the_results": {"notes": ["Within 1.5 eV of the Fermi level the density of states, per eV and atom and averaged over about 0.1 eV, is highest (1.72) at the upper end of that range. Within 1.5 eV of the Fermi level it is lowest (0.37) at −0.50 eV.", "The remaining notes are on the crystal's structure and ground state.", "The magnetic order is undecided, since the lowest states are too close to rank with confidence. DFT often gives a metal weak moments that the real one lacks, so this one's may not be real."]}, "run_times": {"this_property": ["Our DFT code, r²SCAN single point with density of states (8 atoms, 240 k-points, 1,232-point k-mesh for the density of states, spin-polarised): 1.7 min on 16 vCPUs (AMD EPYC)."]}}